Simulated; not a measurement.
{"material": "amorphous SiO₂/largely crystalline HfO₂ with an oxide layer of 75% Po and 25% Ta", "family": "dipole layers between amorphous silica and largely crystalline hafnia", "design": {"dopant": "Po", "codopant": "Ta", "share": 25}, "added_cations_1e14_per_cm2": {"Po": 5.44, "Ta": 1.81}, "method": "Learned potentials made this structure. NEP89 quenched the two films, and PET-MAD relaxed them, and then, with every mass set to 25 u, melted the middle of the stack at 5000 K, held it at 3200 K for 4.5 ps, cooled it to 1400 K in 9 ps and then to 100 K, and relaxed it. r²SCAN at 500 eV (PAW, Γ point, dipole correction) then relaxed it for up to 12 steps, towards 0.12 eV/Å. Atoms tagged 0 stayed where the potentials put them, and those tagged 2 moved as one body. The undoped stacks' and crystalline oxides' values were calculated beforehand in the DFT code, with the same PAW files. A threshold shift is the vacuum step of a blank, which is the same stack with a layer of HfO₂, less this stack's.", "check_against_measurements": "This method missed its check: for six elements, differences between mean shifts were 0.32 V off, where 0.25 was allowed and predicting no change gives 0.44. That supports a large change's direction, and not its size. The other quantities are unchecked. No measured shift was compared for Po.", "limits": "There is no silicon channel, gate metal or fixed charge, and the layer was put at the interface by hand. The potentials have no explicit long-range electrostatics. PET-MAD's energies favour large dipoles more than r²SCAN's do, so it probably exaggerates differences between layers. The slab's free faces can set its gap. The melt's height is fixed by an assumed volume for each oxide, which the added thickness mostly repeats.", "note": "This is one small glass. Its step scatters from glass to glass by 0.6 to 1.2 V, depending on the layer, so only the mean of many is a prediction. A state's shares are as the DFT code divides it among the atoms, and another division would give other shares.", "zero_of_the_shifts": "The blank only adds HfO₂ to HfO₂, which should shift nothing, yet its vacuum step lies 0.26 ± 0.05 V from that of the stack with no layer, for an unknown cause. So the zero of these shifts is unsure by about that much, and those from the blank were mostly more negative than the measured ones.", "threshold_shift_of_all_cells_V": {"mean": -0.857, "standard_error": 0.063, "cells": 126, "mean_from_the_stack_with_no_layer": -0.587}, "r2SCAN": {"vacuum_step_hafnia_less_silica_eV": -0.49, "slab_gap_eV": 2.354, "highest_filled_state_shares": {"Si": 0.0, "O": 0.96, "Hf": 0.04, "Ta": 0.0, "Po": 0.0}, "lowest_empty_state_shares": {"Si": 0.02, "O": 0.47, "Hf": 0.0, "Ta": 0.06, "Po": 0.45}, "threshold_shift_V": -1.294, "largest_force_left_eV_per_angstrom": 0.442, "dopants": {"Po": {"effective_coordination_number": 3.69, "oxygen_bond_angstrom": 2.084, "share_of_its_oxygens_on_Si": 0.38, "share_of_its_oxygens_on_Hf": 0.43}, "Ta": {"effective_coordination_number": 4.86, "oxygen_bond_angstrom": 1.925, "share_of_its_oxygens_on_Si": 0.3, "share_of_its_oxygens_on_Hf": 0.3}}, "Si_O_Si_bridges": 41, "oxygens_on_one_Si": 16, "O_O_bonds": 0}, "structure_from_the_learned_potentials": {"cell_angstrom": [10.5, 10.5, 30.0], "elements": "Si Si Si O O Si O Si O O O O O Si O Si O Si O O O Si O O Si O O O O O Si Si Si O Si Si O Si O O O O Si O Si O O O O O Si Si O O O Si Si O O O Si O O Si O O O O O O O O O O Hf O Hf Hf Hf O O Hf O O O O O O Hf Hf O Hf Hf O O Hf Hf O O Hf Hf Hf O O O Hf O Hf O Hf Hf O O O O O Hf O O Hf O O O O O O O O O O Hf O O O O O Hf O O Hf O O O Hf Ta O O O Ta Po Po O O Po O Po O Po O O O O O O O O O Po O", "tags": "0111111110000101010111011111001000110011111001111100000000010000100101112111222211211221122121221212212121112212111211221111212112112221212222211111111111111111111111111", "positions_angstrom": [[6.223, 4.49, 6.714], [5.548, 4.48, 9.548], [9.436, 4.057, 11.828], [6.115, 7.212, 16.686], [3.983, 6.221, 13.632], [2.476, 5.262, 10.036], [1.181, 4.908, 9.153], [3.66, 5.713, 17.736], [4.15, 7.001, 18.604], [4.187, 0.811, 6.063], [7.568, 8.087, 6.165], [6.368, 3.982, 8.242], [7.666, 4.291, 5.966], [6.55, 7.558, 10.26], [9.73, 7.758, 7.646], [4.362, 1.529, 12.109], [4.166, 2.169, 8.257], [1.143, 8.905, 18.891], [9.373, 4.705, 7.9], [8.174, 3.078, 12.255], [0.206, 3.858, 12.766], [3.291, 0.138, 14.596], [4.89, 8.663, 6.518], [3.8, 9.085, 14.792], [9.19, 7.16, 11.673], [6.035, 5.908, 10.127], [7.466, 3.244, 15.764], [6.149, 9.489, 18.952], [3.679, 10.112, 8.357], [10.27, 10.38, 7.374], [7.005, 2.274, 11.429], [9.988, 9.17, 8.387], [6.169, 7.696, 6.974], [6.127, 0.39, 8.539], [7.222, 10.262, 9.629], [1.954, 3.447, 12.62], [9.416, 6.224, 5.616], [9.2, 7.764, 6.111], [2.178, 4.66, 11.5], [2.237, 4.149, 14.119], [2.046, 9.102, 11.453], [2.564, 5.05, 18.745], [1.41, 8.131, 10.318], [8.571, 9.499, 9.065], [10.389, 3.931, 8.913], [6.418, 9.229, 10.596], [6.079, 3.364, 10.631], [9.678, 3.584, 10.295], [2.53, 6.922, 10.071], [9.028, 8.16, 12.94], [9.216, 4.729, 6.27], [3.746, 9.859, 6.737], [6.428, 7.874, 8.597], [5.076, 3.48, 6.108], [2.205, 9.547, 6.196], [0.645, 10.102, 6.04], [0.906, 2.618, 6.371], [0.977, 9.071, 9.008], [0.717, 1.18, 5.568], [3.913, 4.668, 9.489], [3.995, 2.358, 6.637], [5.842, 6.102, 6.676], [2.51, 2.918, 6.245], [4.596, 0.791, 9.02], [4.32, 0.972, 10.587], [0.59, 2.769, 7.991], [10.373, 3.712, 5.694], [8.131, 7.324, 10.501], [10.183, 8.895, 5.345], [5.904, 7.376, 12.009], [10.048, 1.928, 15.036], [5.947, 1.678, 12.511], [9.792, 4.484, 22.832], [4.616, 3.151, 20.176], [6.597, 5.236, 16.519], [7.031, 4.829, 18.343], [1.043, 0.349, 23.126], [6.292, 8.258, 24.222], [2.788, 3.011, 24.225], [6.292, 9.731, 22.833], [2.679, 9.366, 19.278], [0.903, 3.707, 18.335], [6.291, 1.759, 22.64], [9.079, 7.671, 18.62], [4.613, 0.495, 20.989], [4.54, 1.714, 24.598], [1.042, 1.719, 24.598], [10.179, 5.447, 18.688], [7.569, 1.199, 16.508], [9.792, 3.013, 24.225], [2.793, 9.734, 22.839], [5.778, 1.684, 19.739], [6.289, 3.01, 24.224], [1.248, 5.422, 21.041], [1.042, 6.967, 24.598], [9.795, 8.262, 24.227], [3.986, 2.41, 17.08], [2.792, 1.762, 22.639], [8.538, 0.879, 18.077], [4.542, 0.347, 23.124], [4.539, 5.596, 23.118], [9.484, 0.858, 19.897], [6.295, 7.008, 22.636], [4.193, 5.7, 20.996], [8.038, 1.715, 24.596], [2.728, 0.766, 20.241], [6.018, 1.912, 17.617], [3.155, 7.393, 20.533], [8.043, 6.964, 24.591], [1.041, 5.601, 23.122], [6.557, 8.914, 20.859], [1.038, 4.161, 24.651], [0.571, 5.742, 15.783], [3.8, 1.124, 18.525], [10.048, 2.753, 19.542], [4.54, 4.156, 24.646], [9.721, 6.826, 20.448], [4.614, 8.408, 21.092], [9.798, 1.764, 22.641], [2.792, 8.26, 24.225], [3.612, 2.912, 12.397], [7.532, 2.488, 20.095], [0.142, 10.128, 18.762], [6.705, 5.677, 14.415], [8.04, 4.157, 24.647], [8.432, 5.309, 20.923], [9.794, 9.734, 22.838], [8.149, 7.905, 20.908], [9.311, 8.254, 15.861], [6.291, 4.481, 22.833], [2.93, 4.173, 20.707], [7.848, 0.083, 20.94], [4.543, 6.962, 24.591], [2.79, 7.011, 22.638], [9.802, 7.013, 22.639], [3.763, 0.31, 13.025], [8.04, 5.596, 23.12], [4.646, 4.514, 17.138], [2.789, 4.484, 22.836], [8.041, 0.346, 23.125], [4.544, 9.404, 24.65], [8.04, 9.406, 24.65], [1.044, 9.41, 24.655], [8.441, 4.077, 19.422], [9.908, 6.976, 17.172], [9.778, 3.395, 17.123], [8.962, 5.581, 12.101], [2.149, 3.068, 16.95], [2.157, 5.891, 14.793], [0.102, 0.681, 13.6], [5.684, 5.462, 12.736], [0.903, 0.452, 21.016], [8.568, 5.734, 16.34], [7.773, 8.648, 14.627], [0.992, 7.91, 20.21], [5.102, 8.838, 17.356], [0.118, 7.37, 10.94], [9.391, 3.98, 15.262], [1.672, 0.076, 14.754], [1.462, 1.838, 12.563], [4.013, 1.229, 15.5], [3.142, 6.33, 16.319], [7.654, 1.09, 10.531], [2.016, 2.639, 19.76], [1.794, 7.378, 13.684], [1.076, 7.914, 17.58], [6.547, 9.901, 16.218], [3.485, 8.254, 12.798], [8.383, 0.072, 14.617]]}, "structure_after_r2SCAN": {"cell_angstrom": [10.5, 10.5, 30.0], "elements": "Si Si Si O O Si O Si O O O O O Si O Si O Si O O O Si O O Si O O O O O Si Si Si O Si Si O Si O O O O Si O Si O O O O O Si Si O O O Si Si O O O Si O O Si O O O O O O O O O O Hf O Hf Hf Hf O O Hf O O O O O O Hf Hf O Hf Hf O O Hf Hf O O Hf Hf Hf O O O Hf O Hf O Hf Hf O O O O O Hf O O Hf O O O O O O O O O O Hf O O O O O Hf O O Hf O O O Hf Ta O O O Ta Po Po O O Po O Po O Po O O O O O O O O O Po O", "tags": "0111111110000101010111011111001000110011111001111100000000010000100101112111222211211221122121221212212121112212111211221111212112112221212222211111111111111111111111111", "positions_angstrom": [[6.223, 4.49, 6.714], [5.56, 4.488, 9.552], [9.448, 3.992, 11.811], [6.804, 7.2, 16.721], [4.189, 6.068, 13.372], [2.489, 5.236, 10.023], [1.18, 4.91, 9.143], [4.29, 5.468, 17.624], [4.779, 6.769, 18.453], [4.187, 0.811, 6.063], [7.568, 8.087, 6.165], [6.368, 3.982, 8.242], [7.666, 4.291, 5.966], [6.643, 7.545, 10.24], [9.73, 7.758, 7.646], [4.401, 1.484, 12.096], [4.166, 2.169, 8.257], [1.848, 8.689, 18.893], [9.373, 4.705, 7.9], [8.165, 3.07, 12.25], [0.226, 3.755, 12.717], [3.712, 0.041, 14.646], [4.89, 8.663, 6.518], [4.205, 8.966, 14.661], [9.278, 7.109, 11.63], [6.053, 5.918, 10.126], [8.032, 3.201, 15.762], [6.872, 9.375, 18.908], [3.679, 10.112, 8.357], [10.27, 10.38, 7.374], [7.02, 2.263, 11.411], [9.988, 9.17, 8.387], [6.169, 7.696, 6.974], [6.127, 0.39, 8.539], [7.225, 10.262, 9.619], [1.983, 3.363, 12.579], [9.416, 6.224, 5.616], [9.2, 7.764, 6.111], [2.174, 4.594, 11.464], [2.281, 4.072, 14.061], [2.154, 9.025, 11.467], [3.251, 4.827, 18.69], [1.476, 8.112, 10.306], [8.571, 9.499, 9.065], [10.389, 3.931, 8.913], [6.453, 9.206, 10.592], [6.096, 3.367, 10.626], [9.678, 3.535, 10.274], [2.591, 6.894, 10.049], [9.171, 8.063, 12.912], [9.216, 4.729, 6.27], [3.746, 9.859, 6.737], [6.428, 7.874, 8.597], [5.076, 3.48, 6.108], [2.205, 9.547, 6.196], [0.645, 10.102, 6.04], [0.906, 2.618, 6.371], [0.977, 9.071, 9.008], [0.717, 1.18, 5.568], [3.931, 4.654, 9.483], [3.995, 2.358, 6.637], [5.842, 6.102, 6.676], [2.51, 2.918, 6.245], [4.596, 0.791, 9.02], [4.341, 0.925, 10.583], [0.59, 2.769, 7.991], [10.373, 3.712, 5.694], [8.23, 7.294, 10.439], [10.183, 8.895, 5.345], [6.143, 7.352, 12.053], [10.298, 1.692, 15.207], [5.975, 1.667, 12.496], [10.592, 4.093, 22.724], [5.197, 2.41, 20.079], [7.193, 5.176, 16.552], [7.721, 4.765, 18.329], [1.844, -0.042, 23.017], [7.092, 7.867, 24.114], [3.588, 2.62, 24.116], [7.092, 9.34, 22.724], [3.406, 9.04, 19.269], [1.593, 3.528, 18.303], [7.092, 1.368, 22.531], [9.647, 7.513, 18.606], [5.479, -0.005, 20.892], [5.34, 1.323, 24.489], [1.842, 1.328, 24.489], [10.854, 5.323, 18.625], [8.253, 1.077, 16.522], [10.592, 2.622, 24.116], [3.594, 9.343, 22.73], [6.805, 1.199, 19.74], [7.089, 2.619, 24.115], [2.092, 5.05, 20.925], [1.842, 6.576, 24.489], [10.595, 7.871, 24.118], [4.615, 2.135, 17.142], [3.592, 1.371, 22.53], [9.138, 0.74, 18.148], [5.342, -0.044, 23.015], [5.34, 5.205, 23.009], [10.316, 0.665, 19.968], [7.095, 6.617, 22.527], [4.978, 5.25, 20.832], [8.838, 1.324, 24.487], [3.633, 0.52, 20.124], [6.675, 1.729, 17.652], [3.828, 6.953, 20.419], [8.843, 6.574, 24.482], [1.841, 5.21, 23.013], [7.227, 8.596, 20.785], [1.838, 3.77, 24.542], [1.143, 5.631, 15.903], [4.395, 0.558, 18.231], [10.789, 2.555, 19.558], [5.341, 3.765, 24.537], [10.388, 6.614, 20.396], [5.378, 7.9, 20.881], [10.598, 1.373, 22.532], [3.593, 7.869, 24.116], [3.622, 2.844, 12.348], [8.245, 2.401, 20.176], [0.822, 9.902, 18.758], [6.912, 5.709, 14.459], [8.84, 3.766, 24.538], [9.175, 5.061, 20.839], [10.594, 9.343, 22.729], [8.913, 7.748, 20.96], [9.852, 8.209, 15.839], [7.091, 4.09, 22.724], [3.721, 3.757, 20.632], [8.517, -0.113, 20.784], [5.344, 6.572, 24.482], [3.591, 6.62, 22.529], [10.603, 6.622, 22.53], [3.862, 0.242, 13.006], [8.841, 5.205, 23.011], [5.325, 4.296, 17.115], [3.589, 4.093, 22.727], [8.842, -0.045, 23.016], [5.344, 9.013, 24.541], [8.841, 9.015, 24.541], [1.844, 9.019, 24.546], [9.142, 3.865, 19.302], [10.49, 6.905, 17.144], [10.301, 3.26, 17.245], [8.982, 5.529, 12.055], [2.795, 2.907, 16.864], [2.59, 5.785, 14.749], [0.476, 0.412, 13.841], [6.07, 5.451, 12.723], [1.775, 0.198, 20.909], [9.146, 5.686, 16.201], [8.155, 8.494, 14.782], [1.689, 7.608, 20.142], [5.675, 8.763, 17.436], [0.21, 7.299, 10.908], [9.969, 3.838, 15.373], [2.132, 0.096, 15.016], [1.484, 1.748, 12.635], [4.62, 1.078, 15.45], [3.773, 6.027, 16.175], [7.663, 1.089, 10.51], [2.768, 2.338, 19.512], [2.086, 7.355, 13.774], [1.69, 7.777, 17.521], [7.052, 9.839, 16.239], [3.673, 8.177, 12.744], [8.789, -0.11, 14.579]]}, "run_times": ["melt and quench of 2 cells with the learned potential PET-MAD, 64 runs (169 atoms): 2,143 to 4,948 s each on 4 vCPUs (AMD EPYC, Intel Xeon).", "r²SCAN relaxation, 128 runs (169 atoms): 543 to 2,041 s each on 16 vCPUs (AMD EPYC, Intel Xeon).", "HSE06 single point, 4 runs (169 atoms): 779 to 1,603 s each on 16 vCPUs (AMD EPYC)."]}